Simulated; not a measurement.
{"formula": "AgPO4", "space_group": "C2/c", "property": "orbital make-up of the electronic states", "method": {"name": "r²SCAN, with Löwdin's projections of the states", "program": "our DFT code", "known_error": "In our tests on 61 crystals, our DFT code and VASP agreed within 0.05 eV on a centre and 1 point on a share nine times in ten, but another choice of orbitals often changes a share by 10 to 60% of itself, and typically moves a centre by 0.1 eV, or by 0.3 for an early metal's d and 0.7 for a metal's p."}, "notes": ["Our DFT code projects the states on free atoms' orbitals, made orthogonal by Löwdin's method, and our own script averages over energy, so counts and shares are approximate.", "A shell's centre is the mean energy of the middle 80% of its filled states, over all its element's atoms, and its marks are the means around their 10% and 90% points. Its count includes its share of the bonds, so a formally empty shell has one too.", "What a shell has below the lowest energy that is counted, as in the 2s bands of N, O and F, is left out, so its count can be short.", "Energies are from the valence-band top, and states are counted down to −12 eV. A shell may have gaps between its marks, so its centre is a mean and needn't be a level. Weight in a distant band can pull a mark far out, and the centre too.", "The shares of the highest filled and the lowest empty state are means over any states that are degenerate with them. Those within 0.3 eV can differ, since a flatter band nearby can outweigh that state.", "The rest of the states lies in shells that aren't named, such as most elements' outer s, or in no orbital, as between the atoms. Most metals' empty p shells aren't projected on, so their neighbours' counts and shares take in part of that weight.", "The remaining notes are on the crystal's structure and ground state.", "In our tests on oxides and fluorides of Cu or Ag that is beyond divalent, the gap in r²SCAN was typically 45 to 65% narrower than HSE06's, which may itself be too wide."], "caution": "The crystal's structure or ground state is in some doubt; see the notes after the results.", "values": {"filled_shells": {"Ag 4d": {"electrons_per_atom": 9.1, "centre_eV": -3.52, "lower_mark_eV": -6.2, "upper_mark_eV": -1.3}, "P 3p": {"electrons_per_atom": 1.0, "centre_eV": -4.94, "lower_mark_eV": -6.7, "upper_mark_eV": -2.2}, "O 2p": {"electrons_per_atom": 4.9, "centre_eV": -2.88, "lower_mark_eV": -6.6, "upper_mark_eV": -0.4}}, "shares_within_0.3_eV_of_the_valence_band_top_percent": {"O 2p": 87, "Ag 4d": 11, "the rest": 1}, "shares_within_0.3_eV_of_the_conduction_band_bottom_percent": {"O 2p": 54, "Ag 4d": 38, "P 3p": 2, "the rest": 6}, "shares_of_the_highest_filled_state_percent": {"O 2p": 87, "Ag 4d": 12, "the rest": 1}, "shares_of_the_lowest_empty_state_percent": {"O 2p": 51, "Ag 4d": 39, "P 3p": 3, "the rest": 7}}, "structure": {"cell": {"a": 7.785, "b": 5.652, "c": 7.56, "beta": 97.63}, "sites": [["Ag", "4c", 0.25, 0.25, 0], ["P", "4e", 0, 0.0847, 0.25], ["O", "8f", 0.0176, 0.2373, 0.0835], ["O", "8f", 0.1692, 0.0601, 0.782]], "relaxed_in": "r²SCAN", "starting_structure": "a calculated one from the Alexandria database"}, "ground_state": {"method": "r²SCAN", "program": "our DFT code", "energy_above_hull_meV_per_atom": 47, "magnetic_order": "none"}, "notes_on_the_results": {"notes": ["The remaining notes are on the crystal's structure and ground state.", "Learned potentials relaxed some other structures of this formula and put them higher, and DFT didn't calculate them, so one may still be lower."]}, "run_times": {"this_property": ["Our DFT code, r²SCAN single point with density of states (12 atoms, 144 k-points, 1,152-point k-mesh for the density of states): 21 s on 16 vCPUs (AMD EPYC)."]}}